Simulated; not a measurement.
{"formula": "BaCo(CO3)2", "space_group": "P-1", "property": "lattice thermal conductivity", "of": {"temperature_K": 300}, "method": {"name": "harmonic phonons by finite displacements in r²SCAN+U", "program": "Our DFT code for the forces and phonopy 4.13 for the interpolation, with our own scripts for the force constants and sums", "known_error": "In our tests of r²SCAN, 11 of 136 crystals with a measured structure had an imaginary mode, and in 7 crystals whose lowest mode was at 20i to 73i cm⁻¹, VASP's lay within 9 cm⁻¹ of it."}, "notes": ["Wavevectors q are in the reciprocal axes of the conventional cell.", "The remaining notes are on the crystal's structure and ground state.", "The crystal's structure is within 0.1 Å of space group R-3.", "In our tests on oxides, the gap in r²SCAN with a U missed measured ones by 0.5 eV on average, and was about as often too wide as too narrow.", "r²SCAN+U can choose the wrong magnetic order, or give one to a crystal that really has none.", "With a U, an order of the d orbitals can distort a crystal far more than it really does."], "caution": "Some of these results are doubtful; see the notes after them.", "values": {"conductivity_W_per_m_K": null}, "structure": {"cell": {"a": 5.021, "b": 5.024, "c": 6.364, "alpha": 66.96, "beta": 89.83, "gamma": 60.12}, "sites": [["Ba", "1a", 0, 0, 0], ["Co", "1f", 0.5, 0, 0.5], ["C", "2i", 0.2408, 0.5213, 0.716], ["O", "2i", 0.0455, 0.3902, 0.2757], ["O", "2i", 0.339, 0.711, 0.7229], ["O", "2i", 0.4382, 0.2267, 0.7239]], "relaxed_in": "r²SCAN+U (U = 2.3 eV on Co)", "starting_structure": "a calculated one from the Alexandria database"}, "ground_state": {"method": "r²SCAN+U", "program": "our DFT code", "energy_above_hull_meV_per_atom": 26, "magnetic_order": "antiferromagnetic"}, "notes_on_the_results": {"notes": ["No conductivity was calculated, since the Boltzmann equation needs every phonon to be real.", "There are imaginary modes at 8 of the 8 wavevectors that were calculated. The lowest calculated mode is 46i cm⁻¹ at q = (1/2, 0, 0). It has 68% of its kinetic energy on O and 28% on Ba. O moves furthest. So the crystal would distort at 0 K, unless zero-point motion prevents it. Heat can make such a structure stable, which harmonic phonons can't show.", "Its d or f orbitals are ordered, and how its modes split depends on which of their states the search found.", "The remaining notes are on the crystal's structure and ground state.", "The crystal's relaxation began in space group R-3 with 10 atoms in the primitive cell, and didn't keep that symmetry."]}, "run_times": {"this_property": ["Our DFT code, r²SCAN+U single point, 153 runs (spin-polarised): from 9 s (20 atoms, 48 k-points) to 59 s (40 atoms, 24 k-points) on 16 vCPUs, summing to 67 min.", "Our DFT code, PBEsol+U single point, 4 runs (20 atoms, spin-polarised): from 10 s (24 k-points, light settings) to 27 s (40 k-points) on 4 vCPUs (AMD EPYC), summing to 65 s.", "Our DFT code, PBEsol+U single point (20 atoms, 168 k-points, spin-polarised): 20 s on 16 vCPUs (AMD EPYC).", "Our DFT code, PBEsol+U search for the lowest filling of the orbitals, 2 runs (20 atoms, 18 k-points, spin-polarised, light settings): 11 to 54 s each on 4 vCPUs (AMD EPYC).", "Our DFT code, PBEsol+U relaxation (20 atoms, 40 k-points, spin-polarised, 7 steps): 18 s on 16 vCPUs (AMD EPYC).", "Our DFT code, PBEsol+U single point with band energies, 3 runs (20 atoms, 168 k-points, spin-polarised): from 22 s (bands at 30 k-points) to 47 s (bands at 177 k-points) on 16 vCPUs (AMD EPYC), summing to 1.7 min.", "Our DFT code, PBEsol+U DFPT permittivity and Born charges with their ground state (20 atoms, 80 k-points, further k-points of its own for the field's response, spin-polarised): 63 s on 16 vCPUs (AMD EPYC).", "phonopy, phonon spectrum and thermal properties from given force constants (10 atoms): 5 s on 4 vCPUs (AMD EPYC).", "phonopy, phonon density of states from given force constants (10 atoms): 3 s on 4 vCPUs (AMD EPYC).", "Together these used 19 vCPU-hours."]}}